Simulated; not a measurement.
{"formula": "Eu5Re2O12", "space_group": "C2/m", "property": "band gap", "method": {"name": "HSE06, without phonons or spin–orbit coupling", "program": "dft", "known_error": "In our tests HSE06 and r²SCAN disagreed on which magnets are half-metals, as on Co₂MnSi and Co₂FeSi, and we have no test of one spin's gap against measurement."}, "notes": ["HSE06 exaggerates a metal's splitting of the spins, and can make a half-metal of one that really has no such gap, or no moments.", "The calculation keeps the crystal's symmetry, so it could miss a gap that needs orbitals or charges to order, or atoms to pair.", "Spin–orbit coupling, which is left out, can open a gap in a partly filled 4d or 5d shell.", "The remaining notes are on the crystal's structure and ground state.", "r²SCAN can make the volume of a compound of divalent Eu 5% too small. It also binds trivalent Eu too weakly, by about 0.6 eV for each Eu atom beyond its usual error, in our test against measurement.", "r²SCAN can choose the wrong magnetic order in a metal."], "caution": "Some of these results are doubtful; see the notes after them.", "structure": {"cell": {"a": 12.701, "b": 5.738, "c": 7.794, "beta": 108.04}, "sites": [["Eu", "2a", 0, 0, 0], ["Eu", "4i", 0.3061, 0, 0.1372], ["Eu", "4i", 0.3154, 0, 0.6807], ["Re", "4h", 0, 0.2197, 0.5], ["O", "4i", 0.0018, 0, 0.6949], ["O", "4i", 0.4985, 0, 0.3349], ["O", "8j", 0.1554, 0.2513, 0.0772], ["O", "8j", 0.1545, 0.2485, 0.5745]], "relaxed_in": "r²SCAN", "starting_structure": "a guess, made by putting other elements into another crystal's structure, and relaxing or resizing it with learned potentials"}, "values": {"band_gap_eV": 0.0, "gap_of_one_spin_eV": 3.03}, "ground_state": {"method": "r²SCAN", "program": "dft", "energy_above_hull_meV_per_atom": 0, "band_gap_eV": 0.0, "band_gap_with_spin_orbit_eV": 0.0, "magnetic_order": "ferromagnetic"}, "notes_on_the_results": {"notes": ["It is a half-metal in HSE06: the minority spin has a gap of 3.03 eV, with the Fermi level about 2.5 eV above the gap's lower edge.", "HSE06's state is the lower of two that were found with the d or f orbitals filled differently, by 4 meV per atom.", "In r²SCAN it is a half-metal too.", "The remaining notes are on the crystal's structure and ground state.", "Its Eu has a moment of about 6 μB, which marks it as trivalent, or nearly so. The real trivalent ion has no moment in its ground state, since its orbital moment, which is left out here, cancels its spin. r²SCAN also puts its one empty majority-spin 4f level at or just above the Fermi level, which closes any real gap or makes it far too narrow.", "r²SCAN puts europium's filled 4f states too high, which often closes a gap, and then makes its magnetic order unreliable. In that functional the crystal's electrons nearly fill whole bands, so the real one may well be a semiconductor."]}, "run_times": {"this_property": ["HSE06 single point with band energies, 2 runs (19 atoms, 60 k-points, bands at 11 k-points, spin-polarised): 2.3 to 5.1 min each on 16 vCPUs.", "PBEsol+U single point, 4 runs (19 atoms, 12 k-points, spin-polarised): 17 to 34 s each on 4 vCPUs (Intel Xeon), summing to 94 s.", "PBEsol+U search for the lowest filling of the orbitals (19 atoms, 12 k-points, spin-polarised, light settings): 2.6 min on 4 vCPUs (Intel Xeon).", "Together these used 2.2 vCPU-hours."]}}